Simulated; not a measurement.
{"formula": "Cu6As4S9", "space_group": "P1", "property": "point defect", "of": {"defect": "Cu on As's site", "site": ["As", "1a", 0.2558, 0.7536, 0.999]}, "method": {"name": "DD-RSH-CAM supercell at one k-point, with the atoms held where r²SCAN left them after a search in PBEsol, and corrected for its size", "program": "VASP 6.6.1, with our DFT code for the band gap and the permittivities, and pydefect 0.10.1 for the correction"}, "notes": ["Where Cu has a partly filled d or f shell, its levels are less sure, since its structures and spins come from semilocal functionals, and a hybrid too can misplace such a shell.", "Only the nearest neighbours are listed, so longer bonds may be left out.", "The remaining notes are on the crystal's structure and ground state.", "r²SCAN puts Cu's and Ag's filled d levels too high, so such a compound's gap is typically 0.6 to 1.1 eV too narrow, and can close."], "caution": "Some of these results are doubtful; see the notes after them.", "structure": {"cell": {"a": 9.078, "b": 9.07, "c": 9.829, "alpha": 90.11, "beta": 107.75, "gamma": 109.44}, "sites": [["Cu", "1a", 0, 0, 0], ["Cu", "1a", 0.0441, 0.3502, 0.8063], ["Cu", "1a", 0.1327, 0.0503, 0.3971], ["Cu", "1a", 0.3369, 0.4508, 0.5994], ["Cu", "1a", 0.378, 0.7764, 0.4043], ["Cu", "1a", 0.4468, 0.143, 0.1904], ["Cu", "1a", 0.4979, 0.4978, 0.9969], ["Cu", "1a", 0.5759, 0.1692, 0.6014], ["Cu", "1a", 0.647, 0.5259, 0.3848], ["Cu", "1a", 0.6911, 0.9051, 0.1918], ["Cu", "1a", 0.8043, 0.5962, 0.8066], ["Cu", "1a", 0.8518, 0.9369, 0.6099], ["As", "1a", 0.091, 0.6983, 0.6134], ["As", "1a", 0.1764, 0.3894, 0.2177], ["As", "1a", 0.2558, 0.7536, 0.999], ["As", "1a", 0.2811, 0.0657, 0.7817], ["As", "1a", 0.5095, 0.8319, 0.7843], ["As", "1a", 0.756, 0.2549, 1.0007], ["As", "1a", 0.8713, 0.2854, 0.3738], ["As", "1a", 0.9286, 0.6106, 0.2052], ["S", "1a", 0.054, 0.1022, 0.8004], ["S", "1a", 0.0816, 0.4387, 0.5982], ["S", "1a", 0.1313, 0.7963, 0.3941], ["S", "1a", 0.2015, 0.1509, 0.2019], ["S", "1a", 0.2493, 0.4914, 1.0094], ["S", "1a", 0.3359, 0.1976, 0.6002], ["S", "1a", 0.4014, 0.5328, 0.3963], ["S", "1a", 0.4363, 0.8856, 0.2058], ["S", "1a", 0.4889, 0.2433, 0.9887], ["S", "1a", 0.549, 0.5988, 0.7955], ["S", "1a", 0.5932, 0.9258, 0.5995], ["S", "1a", 0.6343, 0.2735, 0.4048], ["S", "1a", 0.6999, 0.6543, 0.1972], ["S", "1a", 0.7409, 0.9893, 0.9866], ["S", "1a", 0.7831, 0.3352, 0.7942], ["S", "1a", 0.8367, 0.6815, 0.5946], ["S", "1a", 0.8799, 0.0429, 0.4027], ["S", "1a", 0.9964, 0.7473, 0.0107]], "relaxed_in": "r²SCAN", "starting_structure": "a measured one from the Crystallography Open Database"}, "values": {"host_band_gap_eV": 1.28, "stable_charges": [0, -1, -2], "further_charges_may_be_stable": true, "transition_levels": [{"charges": "0/-1", "above_valence_band_eV": null, "below_conduction_band_eV": null}, {"charges": "-1/-2", "above_valence_band_eV": 0.91, "below_conduction_band_eV": 0.37}]}, "ground_state": {"method": "r²SCAN", "program": "our DFT code", "energy_above_hull_meV_per_atom": 32, "magnetic_order": "none"}, "notes_on_the_results": {"notes": ["Those differ slightly, which adds to the error of any difference between the runs, and can by itself fail a check.", "Charges from 0 to −4 were calculated, in a supercell of 76 atoms whose images lie 10.5 Å apart. There, at one mean-value k-point, away from Γ, VASP relaxed 18 defect structures with PBEsol, and then, with r²SCAN, the best at each charge that the defect held. A relaxation stops, often at its first step in the second functional, once it is predicted to gain under 4 meV more in the first or 8 meV in the second, and that gain is counted. One that runs out of steps may have up to 50 meV left. The size correction (after Kumagai and Oba) uses a static permittivity of 13.0 to 15.3 by axis, from our DFT code's perturbation theory with r²SCAN. That functional gives this crystal a direct gap of only 0.52 eV, so the permittivity is a rough one, from a coarse k-mesh that avoids the points of high symmetry. Of three sites it is on the one that is lowest at a charge of −2, by 0.65 and 0.74 eV in PBEsol. Its other charges were started only there, and on another site its levels may differ. Of the eight sites that As has, only three were calculated.", "VASP then ran DD-RSH-CAM on four of the defect's structures and on the perfect cell, with the atoms held. Those are the states that were stable in r²SCAN or might become so, with any other spin that lay lowest in PBEsol but that neither of the two could hold, and the hybrid hasn't tested any other charge. The valence-band top is the perfect cell's highest level, moved by r²SCAN's step from its k-point to the true top, and the gap of 1.3 eV is DD-RSH-CAM's by our DFT code. DD-RSH-CAM's share of exact exchange falls from 100% at short range to 8% at long range, which is the inverse of the crystal's electronic permittivity, and is half way between at 0.4 Å. In our tests DD-RSH-CAM gives Cu₂O its measured gap, but makes those of CuCl, CuBr and CuI 0.5 to 0.8 eV too wide.", "As the Fermi level rises through the gap, the defect's charge goes from 0 to −1, then −2. (0/−1) isn't settled: at a charge of 0, a further hole may well be held like the one before it, but this method can't show by how much. (−1/−2) lies 0.91 eV above the valence-band top and 0.37 eV below the conduction-band bottom. It isn't known whether the defect can turn positive.", "Counting from the valence-band top, the study from r²SCAN's energies, in HSE06's gap of 1.1 eV, has (0/−1) at 0.02 eV; (−1/−2) at 0.29 eV. That puts (0/−1) 1.09 eV and (−1/−2) 0.81 eV below HSE06's conduction-band bottom.", "At a charge of −2, it has 3 S at 2.18 to 2.23 Å, where As had 3 S at 2.21 to 2.37 Å, and lies 0.7 Å off the site. At a charge of −1, with one unpaired electron and 74% of the atoms' spin on one Cu, it has 3 S at 2.18 to 2.23 Å, where As had 3 S at 2.21 to 2.37 Å, and lies 0.7 Å off the site.", "At a charge of −1, DD-RSH-CAM leaves a force of 1.0 eV/Å, net of any in the perfect cell, on an atom, so that state might gain up to some tenths of an eV by relaxing.", "These further numbers aren't settled. By DD-RSH-CAM's own states, at 0, −1, −2 and −4, (0/−1) lies 0.09 eV inside the valence band. The energy of so spread a hole depends on the cell. At its one k-point, the perfect crystal's highest filled level lies 0.20 eV below the valence-band top, and the hole gains up to 0.13 eV by exchange with itself."], "on_the_method": {"known_error": "This sort of defect wasn't checked systematically, but donors' levels deeper than 0.1 eV were 0.4 eV from measured ones on average, and anion vacancies' 0.2 eV."}}, "run_times": {"this_property": ["Our DFT code, r²SCAN DFPT permittivity and Born charges with their ground state (38 atoms, 60 k-points, further k-points of its own for the field's response): 16 min on 16 vCPUs (AMD EPYC).", "Our DFT code, RPA@r²SCAN dielectric matrix at one q-point with its ground state (38 atoms, 1 k-point, 3,012 empty bands, 100 eV screening cutoff): 3.5 min on 16 vCPUs (Intel Xeon).", "Our DFT code, DD-RSH-CAM single point (38 atoms, 12 k-points): 11 min on 32 vCPUs (Intel Xeon).", "Our DFT code, DD-RSH-CAM's screened stand-in single point with band energies (38 atoms, 12 k-points, bands at 3 k-points): 14 min on 32 vCPUs (Intel Xeon).", "Our DFT code, r²SCAN single point (38 atoms, 18 k-points): 11 s on 16 vCPUs (AMD EPYC).", "Our DFT code, HSE06 single point with band energies (38 atoms, 12 k-points, bands at 3 k-points): 6.2 min on 32 vCPUs (AMD EPYC).", "Our DFT code, r²SCAN single point with band energies (38 atoms, 36 k-points, bands at 4 k-points): 49 s on 16 vCPUs (AMD EPYC).", "Our DFT code, r²SCAN DFPT permittivity and Born charges with their ground state (38 atoms, 12 k-points): 25 min on 16 vCPUs (AMD EPYC).", "Our DFT code, r²SCAN DFPT Γ-point phonons with their ground state (38 atoms, 12 k-points): 8.3 min on 16 vCPUs (AMD EPYC).", "pydefect, finite-size charge corrections, 21 runs: 2 to 3 s each on 4 vCPUs, summing to 43 s.", "Its runs, timed or not, include those on the perfect crystal, and the semilocal search for the defect's structures."]}}